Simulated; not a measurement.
{"film": "amorphous Ga₂O₃", "defect": "one or two trapped holes", "series": "Trapped holes in amorphous Ga₂O₃, from site to site", "method": "Plane-wave PAW DFT in our DFT code, at the one k-point (¼, ¼, ¼) and at the film's own fixed lattice. r²SCAN found the structures, with the middle of a smooth cutoff at 330 eV in the searches and then at 540 eV. HSE06, DD-PBE0 and HISS are single points at those structures, at 510 eV. DD-PBE0 has 1/ε∞ = 0.307 of exact exchange, by the film's calculated ε∞, and HISS is a double range-separated hybrid. An even number of electrons was relaxed without spin, and then tested for a lower magnetic state in r²SCAN, but not in the hybrids. \"HSE06, relaxed\" is no single point, but has each structure converged again in HSE06. At each charge DFT relaxed starting structures about the site. Where a first round of those gave a form of the wanted sort, with an even number of electrons, a learned potential proposed more. The lowest form of that sort was taken, which needn't be the lowest in the cell. Where hops were searched, it then settled, step by step, into any lower minimum that it reaches with its charge kept, either over less than 0.2 eV or, if that minimum is no hop away, by a way no higher than its lowest hop. The film wasn't annealed about it. No atom comes or goes, and charge 0 is the perfect film. At +2 two O are bonded, as a peroxide. The first starts lay within about 3.5 Å of the chosen O, and were followed wherever they relaxed to. At +1 one hole is trapped, within 4.2 Å of the chosen O, and may lie on other atoms. A single hole counts as trapped if two atoms have at least 0.45 of its spin in r²SCAN, by Hirshfeld's moments. r²SCAN tends to spread a hole, and to distort the film too little about it. It may find none where a hybrid would, and the hybrids' single points may bind one too weakly. That, or a missed form, would make the correlation energy U too low. So a hole was also relaxed in HSE06 directly, with the metals pushed back from one O near the defect, and the spin set there. It began from r²SCAN's lowest minimum, or from the form with no hole, and r²SCAN's starts may include its result. In \"HSE06, relaxed\", levels and comparisons between sites take the lower of the two forms, unless that hole went over 4.2 Å away. Where it's over 0.1 eV the lower, those comparisons leave out the other methods' values that involve this charge, as a film's means always do. They leave out those values in every method where HSE06's hole didn't stay at the defect, and r²SCAN's lies over 0.2 eV above one that spread or went elsewhere. A formation energy has the Fermi level at the same method's conduction edge and has Kumagai and Oba's correction for a charge's images. A level (q/q′) is the Fermi level at which those charges' lowest forms tie. Unless they say otherwise, levels are counted from the same method's conduction edge in the perfect cell, with its atoms at rest, so a positive one is in the band. The valence edge is that cell's highest filled level, and a level under it means that the holes would rather be in the band. Two charges' forms may lie at different places, and what is calculated from both then includes the energy of that move. The edges are from a 2×2×2 mesh through Γ. Electrons that spread over more than a quarter of the atoms are the band's, and give no value. Atoms' charges and spins, lengths and harmonic wavenumbers are r²SCAN's, the last with all but the defect's own atoms held. A free energy adds the ideal gases, those atoms' modes and an O₂'s spin states, less the chosen O's three modes for each O of the film that those atoms include or replace, and no other change in the film's vibrations or edges. To see whether the glass itself had relaxed, each of r²SCAN's forms was undone and relaxed, which can miss a gain. A form one hop away wasn't, and may include one. It's the end of a hop that was recorded, and others may end lower. In, Ga and Zn count as bonded to O, F or N within 2.65, 2.35 and 2.5 Å, and to Cl within 0.35 more. Two anions are bonded within 2.1 Å, or 2.3 with Cl. A metal's count of O leaves out an added O₂. Its bond to O is broken or made if it passes that length by 0.15 Å on both sides. Coordinates are in Å from the middle of the defect's anions, or from the O that has most of a lone hole, as are a form's distances to the chosen site and to other forms. The film's change leaves out any atom that is added or taken out, with its bonds.", "film's_making": "The film is modelled by 8 cubic, periodic and stoichiometric cells of 180 atoms, with no surface and no hydrogen of their own. A learned potential cooled each from a melt, at 10 K/ps from 1,900 to 700 K, at no pressure. r²SCAN relaxed the cells to zero pressure, though a cube keeps a shear stress of about 1 GPa, and aged them: it put a vacancy (neutral, and +2) or a proton at each O, or a hydride beside each metal atom, relaxed, undid that and relaxed again, and kept any form that was over 0.04 eV lower with no O–O or metal–metal bond. A wider search can still find lower ones. A sputtered or ALD film isn't made so, and its structure may differ.", "known_errors": "At 30 sites of ten such defects in three compositions, r²SCAN's search was repeated with up to twice the starts and other random shakes. Of their 55 forms, 51 kept their energy within 0.05 eV. The other four differed by 0.3 to 0.5 eV (20 to 35% of r²SCAN's mean gap), two each way, so a search can miss a lower form. In cells four times as large, relaxed again in r²SCAN at the lower cutoff and with no new search, 55 formation energies moved by 0.13 eV, and 39 levels by 0.12 (root mean squares; both about 9% of that gap). Those of charged added O, of two holes and of two trapped electrons moved by up to 0.5. One lone hole spread further there. At the same structures, 16 r²SCAN levels differed in VASP by 0.04 eV, and 47 formation energies by 0.08 (root mean squares; 3 and 6% of that gap). From each method's conduction edge, 27 two-electron levels of added O, and of N, F or Cl in an O's place, lay on average 0.60 eV higher in r²SCAN than in the RPA with G₀W₀'s edge, and 0.42 higher in HSE06 (20 and 14% of G₀W₀'s gap). DD-PBE0's and HISS's differed from the RPA's by 2 and 4% of it (root mean squares).", "lab_check": "No energy or level of this defect in an amorphous film was compared with a measurement, so those and their trends with composition are unchecked. We found no sound measured energy of a peroxide of In, Ga or Zn. In crystals, the enthalpies of making Li₂O₂, SrO₂ and BaO₂ from their metals' oxides and O₂ were compared with measured ones, at 298 K and with r²SCAN's harmonic modes. HSE06's were too high by 0.29 eV for each added O (a root mean square; 49% of their size), which misses our bar of 0.2 eV, DD-PBE0's by 49%, HISS's by 41% and r²SCAN's by 27%. HSE06's changes between metals were off by 17% of the measured changes, within our bar of 50%. In crystalline β-Ga₂O₃ a spin resonance is put down to a hole that traps itself on one O, though that is disputed. r²SCAN's search found none there, which is a miss. HSE06's direct relaxation was added after that, and so doesn't count, but traps one, with its level 0.14 eV (3% of the gap) over the valence edge. HSE06's gap of amorphous InGaZnO₄ is 21% under measured ones, and DD-PBE0's and HISS's are 8 to 9% over.", "cell": {"atoms": "Ga72 O108", "side_Å": 12.91, "film's_density_g/cm³": 5.26}, "site": "cell 6, site 101, an O that was chosen for having the largest share of its cell's highest filled level in r²SCAN", "that_O_in_the_perfect_film": {"its_metals_(and_how_many_O_each_has)": "Ga at 1.84 Å (5 O), Ga at 1.90 Å (5 O)", "Bader_charge_e": -1.33, "electron's_potential_energy_over_the_mean_at_O_eV": 1.44, "atoms_within_3.5_Å_of_it_xyz": "O 0.00 0.00 0.00; Ga -0.15 -1.79 -0.41; Ga -1.22 1.26 -0.73; O -1.85 1.63 1.08; O 0.05 1.57 -2.19; Ga 1.79 1.38 -1.61; O -1.58 -2.12 0.91; O 1.71 -2.19 -0.47; Ga 2.76 -0.64 -0.02; Ga -0.78 1.17 2.47; O -0.40 -1.66 -2.33; O 2.56 1.35 0.03; O 1.06 1.32 2.38; O -2.57 0.37 -1.60; O 2.49 -0.29 -2.00; O 1.08 -2.10 2.29; Ga -0.77 -2.15 2.56; Ga 1.65 -0.41 2.99; O -0.57 -0.46 3.37"}, "cell's_gap_eV": {"r²SCAN": 2.29, "HSE06": 3.44, "DD-PBE0": 4.73, "HISS": 4.48, "HSE06, relaxed": 3.45}, "calculated_static_permittivity_in_the_correction": 11.1, "charges": [{"charge": "+2", "starting_structures": "57, of which 4 shared their charge with a band, or had no bond to hold it", "it_is": "a peroxide ion", "bonds": ["O–O at 1.489 Å"], "its_anions": [{"atom": "O", "its_metals_(and_how_many_O_each_has)": "Ga at 1.93 Å (4 O), Ga at 1.97 Å (5 O)", "Bader_charge_e": -0.71}, {"atom": "O", "its_metals_(and_how_many_O_each_has)": "Ga at 1.93 Å (4 O), Ga at 2.05 Å (5 O)", "Bader_charge_e": -0.67}], "from_the_chosen_site_Å": 2.64, "film's_change": {"furthest_move": "O by 1.49 Å", "move_over_0.5_Å": "3 O and 2 Ga", "bonds_broken": "3 Ga–O", "bonds_made": "3 Ga–O"}, "atoms_within_3.5_Å_xyz": "O 0.05 0.45 -0.59; O -0.05 -0.45 0.59; Ga 1.06 0.65 1.74; Ga -0.92 -0.46 -2.00; Ga -0.53 2.25 -0.05; Ga -2.07 -0.62 0.88; O -1.96 1.24 1.12; O -2.48 -0.72 -0.99; O 0.65 2.40 1.38; O 2.58 -0.42 -1.49; O 2.59 -0.35 1.66; O 0.24 -1.69 -2.64; O -1.89 -2.73 0.82; Ga 3.29 -0.97 0.11; O -1.11 0.90 -3.17", "its_own_atoms'_wavenumbers_cm⁻¹": [861, 574, 510, 394, 356, 242], "formation_energy_eV": {"r²SCAN": 4.29, "HSE06": 4.76, "DD-PBE0": 5.86, "HISS": 5.72, "HSE06, relaxed": 4.86}, "of_which_the_images'_correction_in_r²SCAN_eV": 0.51}, {"charge": "+1", "starting_structures": "11", "atoms_with_at_least_0.1_of_the_hole's_spin": [{"atom": "O", "its_metals_(and_how_many_O_each_has)": "Ga at 1.87 Å (5 O), Ga at 1.87 Å (5 O)", "Bader_charge_e": -0.91, "spin": 0.59}, {"atom": "O", "its_metals_(and_how_many_O_each_has)": "Ga at 1.86 Å (4 O), Ga at 1.88 Å (5 O), Ga at 2.20 Å (5 O)", "Bader_charge_e": -1.11, "spin": 0.34, "from_the_first_Å": 2.23}], "from_the_chosen_site_Å": 2.57, "film's_change": {"furthest_move": "O by 1.49 Å", "move_over_0.5_Å": "1 O and 1 Ga", "bonds_broken": "3 Ga–O", "bonds_made": "3 Ga–O"}, "atoms_within_3.5_Å_xyz": "O 0.00 0.00 0.00; Ga -1.85 0.26 -0.13; Ga 1.18 1.38 0.48; O 0.50 1.46 -1.61; O -0.63 -0.15 2.61; O -1.79 -2.07 -0.17; O -1.74 2.12 0.07; O 1.08 -2.23 1.19; O 2.80 0.46 0.51; O -2.16 0.16 -2.01; Ga -0.47 0.50 -2.88; Ga -0.28 -3.04 0.23; O 1.55 1.52 2.33; Ga 0.54 -1.56 2.85; Ga -0.29 3.10 -1.14; O 0.83 3.22 0.35; O -3.21 -0.18 1.14", "formation_energy_eV": {"r²SCAN": 2.11, "HSE06": 2.43, "DD-PBE0": 2.92, "HISS": 2.79, "HSE06, relaxed": 2.5}, "of_which_the_images'_correction_in_r²SCAN_eV": 0.13, "the_hole_as_it_relaxed_in_HSE06_directly,_with_that_method's_lengths_and_spins": {"atoms_with_at_least_0.1_of_the_hole's_spin": [{"atom": "O", "its_metals_(and_how_many_O_each_has)": "Ga at 1.87 Å (4 O), Ga at 1.88 Å (5 O)", "spin": 0.63}, {"atom": "O", "its_metals_(and_how_many_O_each_has)": "Ga at 1.85 Å (4 O), Ga at 1.88 Å (5 O), Ga at 2.18 Å (5 O)", "spin": 0.31, "from_the_first_Å": 2.2}], "from_the_chosen_site_Å": 2.55, "from_the_other_charges'_forms_Å": {"+2": 1.3}, "film's_change": {"furthest_move": "O by 1.49 Å", "move_over_0.5_Å": "1 O and 1 Ga", "bonds_broken": "3 Ga–O", "bonds_made": "3 Ga–O"}, "formation_energy_eV": {"HSE06, relaxed": 2.5}}}], "between_the_charges'_forms_in_r²SCAN_Å": {"+2 and +1": 1.3}, "levels_from_the_conduction_edge_eV": {"(+2/0)": {"r²SCAN": -2.14, "HSE06": -2.38, "DD-PBE0": -2.93, "HISS": -2.86, "HSE06, relaxed": -2.43}, "(+2/+1)": {"r²SCAN": -2.18, "HSE06": -2.34, "DD-PBE0": -2.94, "HISS": -2.94, "HSE06, relaxed": -2.37}, "(+1/0)": {"r²SCAN": -2.11, "HSE06": -2.43, "DD-PBE0": -2.92, "HISS": -2.79, "HSE06, relaxed": -2.5}}, "those_levels_over_the_valence_edge_eV": {"(+2/0)": {"r²SCAN": 0.15, "HSE06": 1.05, "DD-PBE0": 1.8, "HISS": 1.62, "HSE06, relaxed": 1.02}, "(+2/+1)": {"r²SCAN": 0.12, "HSE06": 1.1, "DD-PBE0": 1.79, "HISS": 1.54, "HSE06, relaxed": 1.09}, "(+1/0)": {"r²SCAN": 0.18, "HSE06": 1.01, "DD-PBE0": 1.81, "HISS": 1.7, "HSE06, relaxed": 0.96}}, "correlation_energy_U,_the_second_electron's_level_less_the_first's_eV": {"r²SCAN": 0.06, "HSE06": -0.09, "DD-PBE0": 0.02, "HISS": 0.15, "HSE06, relaxed": -0.13}, "notes": ["At charge +2, the film doesn't go back once the defect is undone, but in r²SCAN stays 0.07 eV over where it began.", "At charge +1, the film doesn't go back once the defect is undone, but in r²SCAN stays 0.19 eV over where it began."], "note_on_the_runs": "A run of rough relaxations has up to four, with the time of all and the steps of the longest.", "run_times": ["rough r²SCAN relaxations of a search, in our DFT code, 35 runs (180 atoms): 96 to 3,028 s each on 4 vCPUs (AMD EPYC, Intel Xeon).", "relaxations with a learned potential, and not DFT (180 atoms): 8 s on one shared H100.", "r²SCAN relaxation and single point, in our DFT code, 5 runs (180 atoms): 187 to 720 s each on 8 vCPUs (AMD EPYC, Intel Xeon).", "single points in HSE06, DD-PBE0, HISS, with the search for lower states, in our DFT code, 2 runs (180 atoms): 59 to 109 s each on one H100.", "HSE06 relaxation and single point, in our DFT code, 3 runs (180 atoms): 22 to 61 s each on one H100.", "r²SCAN force constants by finite differences, in our DFT code, 2 runs (180 atoms): 198 to 838 s each on 8 vCPUs (AMD EPYC, Intel Xeon).", "rough r²SCAN relaxations of a search, in our DFT code (180 atoms): 62 s on 8 vCPUs (AMD EPYC).", "single points in HSE06, DD-PBE0, HISS, with the search for lower states, in our DFT code (180 atoms): 54 s on one H200.", "HSE06 relaxation and single point, in our DFT code (180 atoms): 27 s on one H200.", "single points in r²SCAN, HSE06, DD-PBE0, HISS, with the search for lower states, in our DFT code (180 atoms): 147 s on one H200.", "single points in HSE06, with the search for lower states, in our DFT code (180 atoms): 38 s on one H200."]}